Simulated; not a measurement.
{"formula": "CrPSe4", "space_group": "P-1", "property": "magnetic ground state among collinear orders", "method": {"name": "r²SCAN+rVV10", "program": "dft", "known_error": "On insulators without a U in our tests, it told rightly whether a magnet has a net moment or is an antiferromagnet in 124 of 135, missed measured ordered moments by 0.4 μB on average, and gave an order to 9 of 22 that really have none. Its competing phases and elements may have used any of our builds. Put on one zero, their energies agreed within 0.13 meV per atom in nine of ten, but about one magnetic run in fifty ended in another state."}, "notes": ["The moments are spins alone, and a site's is that within a sphere whose radius is about 0.4 of its atom's shortest bond.", "A label such as Se2 counts that element's sites, in the structure's order.", "Without a U, the gap in r²SCAN+rVV10 of a compound with moments on an open d shell can be several times too narrow."], "caution": "Some of these results are doubtful; see the notes after them.", "values": {"magnetic_order": "antiferromagnetic", "kind_of_order_is_decided_in_this_method": false, "net_moment_μB_per_formula_unit": 0.0, "site_moments_μB": {"Cr": [2.95, -2.95], "Se2": [0.06, -0.06], "Se4": [0.06, -0.06]}, "list_of_orders": [{"order": "the ground state's order (spins opposed in none of the Cr–Cr pairs at 3.84 Å, all at 6.02 Å and all at 6.42 Å)", "energy_meV_per_magnetic_atom": -1.0}, {"order": "spins opposed in none of the Cr–Cr pairs at 3.84 Å, all at 6.02 Å and none at 6.42 Å", "energy_meV_per_magnetic_atom": -0.2}, {"order": "spins opposed in none of the Cr–Cr pairs at 3.84 Å, none at 6.02 Å and all at 6.42 Å", "energy_meV_per_magnetic_atom": -0.1}, {"order": "parallel spins", "energy_meV_per_magnetic_atom": 0}, {"order": "spins opposed in all of the Cr–Cr pairs at 3.84 Å, all at 6.02 Å and none at 6.42 Å", "energy_meV_per_magnetic_atom": 37}]}, "structure": {"cell": {"a": 6.192, "b": 6.89, "c": 7.175, "alpha": 86, "beta": 80.29, "gamma": 90.4}, "sites": [["Cr", "2i", 0.2252, 0.3818, 0.1207], ["P", "2i", 0.2956, 0.7202, 0.7795], ["Se", "2i", 0.0574, 0.7393, 0.5904], ["Se", "2i", 0.0705, 0.7279, 0.0613], ["Se", "2i", 0.4212, 0.0869, 0.2505], ["Se", "2i", 0.4576, 0.4286, 0.7814]], "relaxed_in": "r²SCAN+rVV10", "starting_structure": "a calculated one from the Alexandria database"}, "ground_state": {"method": "r²SCAN+rVV10", "program": "dft", "energy_above_hull_meV_per_atom": 51}, "notes_on_the_results": {"notes": ["By their coarse meshes of k-points, the list's energies can be several meV off.", "The crystal lies 51 meV per atom above another structure of this formula, one built by analogy in space group C2/m.", "The magnetic order is undecided, since the lowest states are too close to rank with confidence. One of them has a net moment of 3.0 μB per formula unit, and the values are for another. Spins are parallel out to 3.84 Å, and opposed in all of the Cr–Cr pairs at 6.02 Å and in none at 6.19 Å. The spins form alternating (011) layers, 5.1 Å apart.", "This is the lowest state found from 23 collinear starts. The list's distances and energies, per Cr, are from rougher runs with fewer k-points, on the structure relaxed from parallel spins. With the full k-points, and relaxed only where that promised a gain, this state lies 1.0 meV per Cr below parallel spins. Relaxing this order promised next to no gain, so its structure is the one to which the parallel start relaxed. The gap depends on the order: in r²SCAN+rVV10 and on the same k-points, another state, with a net moment of 3.0 μB per formula unit, has a gap that is 0.13 eV narrower. The list leaves out further states, from +9.2 up."]}}